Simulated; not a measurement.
{"formula": "Sr2LaSbO6", "space_group": "R-3", "property": "Bader charges", "method": {"name": "r²SCAN, with Bader's analysis of the density", "program": "our DFT code", "known_error": "In our tests on over 100 crystals, our DFT code's and VASP's mean charges of an element differed by 0.01 e in the median, and by about 0.3 e at most, in perchlorates, where our DFT code's match a calculation with all the electrons."}, "notes": ["A Bader charge is not an oxidation state: in a salt it's usually smaller, and in an alloy it also counts how the atoms share the space.", "Our own script averages the atoms' charges, and gives any maximum of the density on a bond between two like atoms of a non-metal or metalloid to those atoms.", "The values leave out spin–orbit coupling.", "The remaining notes are on the crystal's structure and ground state.", "The gap in r²SCAN is typically 20 to 30% too narrow, by our tests."], "caution": "The crystal's structure or ground state is in some doubt; see the notes after the results.", "structure": {"cell": {"a": 6.062, "c": 14.357}, "sites": [["Sr", "6c", 0, 0, 0.2623], ["La", "3a", 0, 0, 0], ["Sb", "3b", 0, 0, 0.5], ["O", "18f", 0.0404, 0.433, 0.2475]], "relaxed_in": "r²SCAN", "starting_structure": "a calculated one from the Open Quantum Materials Database"}, "values": {"mean_charges_e": {"Sr": 1.62, "La": 2.11, "Sb": 3.03, "O": -1.4}, "mean_basin_volumes_Å3": {"Sr": 17.4, "La": 18.1, "Sb": 8.9, "O": 15.1}}, "ground_state": {"method": "r²SCAN", "program": "our DFT code", "energy_above_hull_meV_per_atom": 12, "magnetic_order": "none"}, "notes_on_the_results": {"notes": ["The remaining notes are on the crystal's structure and ground state.", "The crystal lies 12 meV per atom above another structure of this formula, one from the Materials Project in space group P2_1/c."]}, "run_times": {"this_property": ["Our DFT code, r²SCAN single point with Bader charges (10 atoms, 7×7×7 k-mesh): 19 s on 4 vCPUs (AMD EPYC)."]}}